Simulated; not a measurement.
{"formula": "Fe2Mo2O7(SeO3)2·H2O", "space_group": "C2/c", "property": "band gap and magnetic moments under pressure", "method": {"name": "r²SCAN+U (U = 2.5 eV on Fe and 2.7 eV on Mo), from cells of slightly less and more volume with the shape and atoms relaxed, at 0 K", "program": "dft", "known_error": "In our tests of r²SCAN on nine mostly stiff crystals without moments, the gap's dE/d ln V was on average 1.0 eV from the measured one and its dE/dP 7 meV per GPa, though a soft crystal's error per GPa can be many times that, and those tests say nothing of a magnet's slopes."}, "notes": ["The remaining notes are on the crystal's structure and ground state.", "In our tests on oxides, the gap in r²SCAN with a U missed measured ones by 0.5 eV on average, and was about as often too wide as too narrow.", "r²SCAN+U can choose the wrong magnetic order, or give one to a crystal that really has none."], "caution": "Some of these results are doubtful; see the notes after them.", "values": {"gap_slope_with_pressure_meV_per_GPa": 9.3, "gap_slope_with_log_volume_eV": -0.41, "least_direct_gap_slope_with_log_volume_eV": -0.82, "log_moment_slope_with_log_volume": 0.01, "hydrostatic_bulk_modulus_GPa": 44.4}, "structure": {"cell": {"a": 19.921, "b": 5.473, "c": 13.501, "beta": 132.24}, "sites": [["Fe", "8f", 0.2322, 0.1498, 0.3739], ["Mo", "8f", 0.1045, 0.1411, 0.9126], ["H", "8f", 0.0319, 0.2853, 0.2345], ["Se", "8f", 0.1234, 0.3511, 0.6738], ["O", "4e", 0, 0.1797, 0.25], ["O", "4e", 0, 0.7107, 0.25], ["O", "8f", 0.065, 0.0655, 0.987], ["O", "8f", 0.1322, 0.3903, 0.2517], ["O", "8f", 0.1417, 0.1283, 0.7817], ["O", "8f", 0.1688, 0.4024, 0.9978], ["O", "8f", 0.1891, 0.1083, 0.4769], ["O", "8f", 0.2252, 0.3282, 0.7187]], "relaxed_in": "r²SCAN+U (U = 2.5 eV on Fe and 2.7 eV on Mo)", "starting_structure": "a calculated one from the Materials Project"}, "ground_state": {"method": "r²SCAN+U", "program": "dft", "energy_above_hull_meV_per_atom": 0, "band_gap_eV": 2.62, "magnetic_order": "antiferromagnetic"}, "notes_on_the_results": {"notes": ["With 2% less and more volume (steps of 0.02 in ln V), and the shape and atoms relaxed, in the same magnetic order, the pressure changes by +0.93 and −0.85 GPa, which is a bulk modulus of 44.4 GPa. Each 1% of volume changes a by 0.19%, b by 0.13% and c by 0.59%, and the angles too.", "The r²SCAN+U gap changes by +4 meV when squeezed and by −12 meV when stretched, so dE/d ln V is −0.41 eV and dE/dP is 9.3 meV per GPa. The two sides differ, so that slope is rough.", "The least direct gap changes by +16 meV when squeezed and by −17 meV when stretched, so its dE/d ln V is −0.82 eV and its dE/dP is 18.4 meV per GPa.", "The integral of the spin density's size, which is 0.44 μB per atom, changes by −0.02% when squeezed and by +0.02% when stretched, so d ln m/d ln V is 0.01.", "A slope of under 1 eV in the volume is within the method's error, so even its sign is unsure."]}, "run_times": {"this_property": ["r²SCAN+U relaxation in a fixed cell, 9 runs (88 atoms, 36 k-points, spin-polarised): from 2.8 min (4 steps) to 13 min (7 steps) on 16 vCPUs, summing to 73 min.", "r²SCAN+U single point with band energies, 3 runs (88 atoms, 36 k-points, spin-polarised): from 1.8 min (bands at 41 k-points) to 4.0 min (bands at 43 k-points) on 16 vCPUs, summing to 9.7 min.", "Together these used 22 vCPU-hours."]}}